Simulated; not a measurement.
{"formula": "BaSn3I8", "space_group": "R-3m", "property": "electric field gradients and quadrupole couplings", "method": {"name": "r²SCAN+rVV10", "program": "dft", "known_error": "In our tests on 74 crystals, 83 quadrupole couplings of various elements lay typically 10% from the measured ones, and within 25% four times in five, though small ones can be far off."}, "notes": ["The gradients are for atoms at rest. Vzz is the tensor's principal value of largest size. A coupling is the size of eQVzz/h, for the isotope's tabulated quadrupole moment Q (Stone, IAEA, INDC(NDS)-0833, 2021). A site's number counts its element's sites in the structure's order.", "Spin–orbit coupling is left out, which can move the gradients at and beside Sn and I. In our tests it moved some heavy elements' by next to nothing, and Bi's in Bi₂Se₃ by over half.", "The remaining notes are on the crystal's structure and ground state.", "The gap of a halide in r²SCAN+rVV10 is typically 25 to 35% too narrow, by our tests.", "With spin–orbit coupling a gap in r²SCAN+rVV10 is usually too narrow, so it needn't be nearer the real one than the gap without."], "values": {"sites": {"Ba": {"Vzz_1e21_V_per_m2": 2.17, "asymmetry": 0.0, "isotope": "137Ba", "quadrupole_coupling_size_MHz": 12.4, "highest_NQR_line_MHz": 6.2}, "Sn": {"Vzz_1e21_V_per_m2": 1.88, "asymmetry": 0.38}, "I1": {"Vzz_1e21_V_per_m2": -2.92, "asymmetry": 0.0, "Vzz_axis": "along c", "isotope": "127I", "quadrupole_coupling_size_MHz": 48.5, "highest_NQR_line_MHz": 14.6}, "I2": {"Vzz_1e21_V_per_m2": -17.9, "asymmetry": 0.27, "Vzz_axis": "towards a neighbouring Ba", "isotope": "127I", "quadrupole_coupling_size_MHz": 298, "highest_NQR_line_MHz": 88.2}}}, "structure": {"cell": {"a": 9.286, "c": 21.026}, "sites": [["Ba", "3a", 0, 0, 0], ["Sn", "9e", 0.5, 0, 0], ["I", "6c", 0, 0, 0.2476], ["I", "18h", 0.1563, 0.8437, 0.5789]], "relaxed_in": "r²SCAN+rVV10", "starting_structure": "a calculated one from the Alexandria database"}, "ground_state": {"method": "r²SCAN+rVV10", "program": "dft", "energy_above_hull_meV_per_atom": 39, "magnetic_order": "none"}, "notes_on_the_results": {"notes": ["By Löwdin's projections, I1's p orbital along the axis of Vzz holds 1.77 electrons, and the two across it 1.74 each on average; I2's p orbital along the axis of Vzz holds 1.84 electrons, and the two across it 1.71 each on average. These counts move charge from anions to cations, so they compare only between sites with like neighbours, and to about 0.03 electron. In our tests an imbalance of under 0.2 electron followed the gradient poorly."]}, "run_times": {"this_property": ["r²SCAN+rVV10 single point with electric field gradients (12 atoms, 80 k-points): 30 s on 4 vCPUs (Intel Xeon).", "r²SCAN+rVV10 single point (12 atoms, 80 k-points): 43 s on 4 vCPUs (Intel Xeon).", "Together these used 4.9 vCPU-minutes."]}}